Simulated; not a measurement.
{"formula": "Rb2AgHgF6", "space_group": "Fm-3m", "property": "plasma frequency and Fermi velocity", "method": {"name": "r²SCAN", "program": "The DFT code and BoltzTraP2 26.3.1", "known_error": "In our tests on 28 metals, its plasma frequencies missed the measured ones by 13% in the median and were mostly too high, most of all in the magnets Fe and FeSn, at 1.7 and 2.6 times the measured."}, "notes": ["BoltzTraP2 interpolated the bands from 169 irreducible k-points. The sums over the Fermi surface are at 300 K, without spin–orbit coupling, averaged over magnetic domains. The plasma frequency is Drude's, unscreened. All electrons are taken to have one mean free path λ, which isn't calculated. Correlations that make electrons heavier are left out.", "These are the figures of the magnetic order that is given, and can change much with that order.", "The remaining notes are on the crystal's structure and ground state.", "Without a U, r²SCAN can turn an insulating oxide or halide with moments into a metal.", "r²SCAN can give a metal moments that are too large, or that the real one lacks, and can choose the wrong order."], "caution": "Some of these results are doubtful; see the notes after them.", "structure": {"cell": {"a": 8.895}, "sites": [["Rb", "8c", 0.25, 0.25, 0.25], ["Ag", "4a", 0, 0, 0], ["Hg", "4b", 0.5, 0.5, 0.5], ["F", "24e", 0.2475, 0, 0]], "relaxed_in": "r²SCAN", "starting_structure": "a calculated one from the Open Quantum Materials Database"}, "values": {"plasma_frequency_eV": 1.4, "rms_fermi_velocity_1e5_m_per_s": 2.47, "resistivity_times_mean_free_path_1e-16_ohm_m2": 63.7}, "ground_state": {"method": "r²SCAN", "program": "dft", "energy_above_hull_meV_per_atom": 24, "magnetic_order": "antiferromagnetic"}, "notes_on_the_results": {"notes": ["On their own k-mesh, these sums have 0.22 states per eV and atom at the Fermi level.", "In this method it has few carriers, whose number rests on a slight overlap of the bands, so these figures are only rough.", "The remaining notes are on the crystal's structure and ground state.", "The Ag ions lie on a symmetry axis and, by a rough count from the net moment, may have their d level partly filled. Uniform strains that split it led to no clearly lower state, but no run started from a Jahn–Teller distortion that alternates from ion to ion. So r²SCAN could have missed a gap that needs such a distortion, or an order of the orbitals or charges."]}, "run_times": {"this_property": ["r²SCAN single point with band energies, 5 runs (20 atoms, 256 k-points, spin-polarised): from 21 s (bands at 35 k-points) to 86 s (bands at 320 k-points) on 16 vCPUs (Intel Xeon), summing to 4.1 min.", "BoltzTraP2, band interpolation and Boltzmann transport, 3 runs (20 atoms, 8 bands): from 3 s (35 irreducible k-points) to 4 s (169 irreducible k-points) on 4 vCPUs (AMD EPYC), summing to 10 s.", "Together these used 66 vCPU-minutes."]}}